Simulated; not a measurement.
{"formula": "Th2Tl", "space_group": "I4/mcm", "property": "plasma frequency and Fermi velocity", "method": {"name": "r²SCAN", "program": "The DFT code and BoltzTraP2 26.3.1", "known_error": "In our tests on 28 metals, its plasma frequencies missed the measured ones by 13% in the median and were mostly too high, most of all in the magnets Fe and FeSn, at 1.7 and 2.6 times the measured."}, "notes": ["BoltzTraP2 interpolated the bands from 1739 irreducible k-points. The sums over the Fermi surface are at 300 K, without spin–orbit coupling. The plasma frequency is Drude's, unscreened. All electrons are taken to have one mean free path λ, which isn't calculated. Correlations that make electrons heavier are left out."], "values": {"plasma_frequency_eV": 3.39, "rms_fermi_velocity_1e5_m_per_s": 4.11, "resistivity_times_mean_free_path_1e-16_ohm_m2": 18.7, "lowest_plasma_frequency_eV": 3.07, "highest_plasma_frequency_eV": 3.94, "resistivity_times_mean_free_path_along_best_axis_1e-16_ohm_m2": 14.0, "resistivity_times_mean_free_path_along_worst_axis_1e-16_ohm_m2": 22.3}, "structure": {"cell": {"a": 7.789, "c": 6.18}, "sites": [["Th", "8h", 0.1516, 0.6516, 0], ["Tl", "4a", 0, 0, 0.25]], "relaxed_in": "r²SCAN", "starting_structure": "a calculated one from the Materials Project"}, "ground_state": {"method": "r²SCAN", "program": "dft", "energy_above_hull_meV_per_atom": 3, "magnetic_order": "none"}, "notes_on_the_results": {"notes": ["The plasma frequency is 3.07 eV in the ab plane and 3.94 along c, with a root mean square of 3.39. On their own k-mesh, these sums have 0.81 states per eV and atom at the Fermi level.", "The resistivity times λ is 22.3 × 10⁻¹⁶ Ω m² in the ab plane and 14.0 along c, with a harmonic mean of 18.7."]}, "run_times": {"this_property": ["r²SCAN single point with band energies, 2 runs (6 atoms, 256 k-points): 13 s (bands at 46 k-points) and 22 s (bands at 126 k-points) on 4 vCPUs (AMD EPYC).", "r²SCAN single point with band energies, 7 runs (6 atoms, 256 k-points): from 12 s (bands at 261 k-points) to 42 s (bands at 1,739 k-points) on 16 vCPUs (AMD EPYC), summing to 2.2 min.", "BoltzTraP2, band interpolation and Boltzmann transport, 5 runs (6 atoms, 8 bands): from 4 s (126 irreducible k-points) to 27 s (1,739 irreducible k-points) on 4 vCPUs (AMD EPYC), summing to 51 s.", "Together these used 41 vCPU-minutes."]}}